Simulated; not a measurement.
{"formula": "Mg2Ga2Te5", "space_group": "P-3m1", "property": "large polarons", "method": {"name": "r²SCAN+rVV10, by Fröhlich's model and Feynman's solution of it, from the band masses, the Born charges and the vibrations at Γ, with the response to a field in r²SCAN", "program": "dft", "known_error": "In our tests on six simple semiconductors and halides, the electrons' coupling lay within 20% of the value that follows from measurements in five (listed by Devreese, arXiv:cond-mat/0004497) and was half of it in CuCl (whose measured phonon we took from memory), and holes, edges of d or f bands and compounds of Pb, Bi or Po weren't tested."}, "notes": ["Spin–orbit coupling is left out. Where an edge is made of the levels of Te, other than s levels, it can change that carrier's mass severalfold, and the other values change with the mass.", "Masses are in electron masses, at the polar phonons' energy from each band edge, and α is the Fröhlich coupling. The model leaves out short-range forces, which can trap a carrier whatever its α.", "Here k is in the reciprocal vectors of the cell that is given.", "The remaining notes are on the crystal's structure and ground state.", "The ground state's two gaps alone don't show whether spin–orbit coupling has inverted the bands.", "With spin–orbit coupling a gap in r²SCAN+rVV10 is usually too narrow, unless the bands are inverted, so it needn't be nearer the real one than the gap without."], "caution": "Some of these results are doubtful; see the notes after them.", "values": {"electron_frohlich_coupling": 0.368, "electron_polaron_binding_meV": 8.6, "electron_polaron_mass_m_e": 0.12, "hole_frohlich_coupling": 1.29, "hole_polaron_binding_meV": 31, "hole_polaron_mass_m_e": 1.9, "mean_longitudinal_polar_phonon_meV": 23}, "structure": {"cell": {"a": 4.216, "c": 17.342}, "sites": [["Mg", "2d", "1/3", "2/3", 0.1], ["Ga", "2d", "1/3", "2/3", 0.6683], ["Te", "1a", 0, 0, 0], ["Te", "2d", "1/3", "2/3", 0.3998], ["Te", "2d", "1/3", "2/3", 0.814]], "relaxed_in": "r²SCAN+rVV10", "starting_structure": "a calculated one, made by putting other elements into a structure from the Materials Project or the Crystallography Open Database and relaxing it with the learned potential PET-OMat"}, "ground_state": {"method": "r²SCAN+rVV10", "program": "dft", "energy_above_hull_meV_per_atom": 26, "magnetic_order": "none"}, "notes_on_the_results": {"notes": ["ε∞ is 8.42 and ε₀ is 13.6, and 1/ε∞ − 1/ε₀, as a mean over directions, is 0.0447. The longitudinal polar modes that screen most lie between 8 and 31 meV. One mean stands for them only roughly.", "Electrons, at Γ: the conductivity mass is 0.11, and α uses ⟨√m⟩² = 0.11. Summed over the polar modes, α is 0.37, and with a mean phonon of 23 meV the length √(ħ/2mω) is 38.4 Å. The polaron is bound by 8.6 meV, and its mass is 0.12. Another valley at M, 0.14 eV further from the gap, is left out.", "Holes, at a point near k = (0.08, 0, 0.22): the conductivity mass is 1.2, and α uses ⟨√m⟩² = 1.5. Summed over the polar modes, α is 1.29, and with a mean phonon of 24 meV the length √(ħ/2mω) is 10.2 Å. The polaron is bound by 30.9 meV, and its mass is 1.9. With the band's anisotropy, the coupling adds to the polaron's mass, to first order, as α = 2.22 would in a round band. By direction and band, the masses run from about 0.29 to 15 or more, so one mass stands for them only roughly.", "Each band within 0.12 eV of an edge is calculated out to 0.4 Å⁻¹ from it, and interpolated smoothly between the calculated directions. The conductivity mass is from the carriers' mean squared speed in those bands, by Boltzmann's weights. Their kT is set to two fifths of the phonons' energy, so that a parabolic band's current would be carried at that energy.", "For the coupling and the range of masses, a band is taken as a parabola in each direction, which understates α and the polaron's mass where it flattens further out. Where it doesn't reach the phonons' energy, the parabola is fitted where it comes nearest to that, and is rough. In the coupling, a split-off band counts by its Boltzmann factor at 300 K, or is left out if it's over 0.04 eV away and flat in some direction. A polaron's mass is the conductivity mass times the factor that Feynman's whole solution gives for the ellipsoid that best fits its band.", "With so narrow a calculated gap, ε∞ and a light band's mass can be far off, and the polarons' values with them.", "Spin–orbit coupling more than halves the gap in r²SCAN+rVV10, so these values, which leave it out, may be far off.", "The remaining notes are on the crystal's structure and ground state.", "In r²SCAN+rVV10, a gap as narrow as this crystal's is often half the real one, or less."]}, "run_times": {"this_property": ["r²SCAN+rVV10 finite-difference Γ-point phonons with their ground state (9 atoms, 225 k-points): 7.5 min on 4 vCPUs (Intel Xeon Platinum 8488C).", "r²SCAN DFPT permittivity and Born charges with their ground state (9 atoms, 225 k-points, further k-points of its own for the field's response): 2.6 min on 4 vCPUs (Intel Xeon Platinum 8488C).", "r²SCAN+rVV10 single point with band energies, 2 runs (9 atoms, 144 k-points): 5 s (bands at 56 k-points) and 16 s (bands at 197 k-points) on 16 vCPUs (AMD EPYC).", "r²SCAN+rVV10 single point with band energies, 4 runs (9 atoms, 144 k-points): from 14 s to 21 s (both of those: bands at 18 k-points) on 4 vCPUs (Intel Xeon), summing to 65 s.", "r²SCAN+rVV10 single point with band energies (9 atoms, 144 k-points, bands at 197 k-points): 92 s on 4 vCPUs (Intel Xeon).", "Together these used 57 vCPU-minutes."]}}